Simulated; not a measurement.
{"step": "Ni(CO)2* → Ni(CO)* + CO*", "face": "NiSi(010)", "about": "Part of a network of reactions for the thermal atomic layer deposition of NiSi on itself. The slab was cut from the crystal at rev-vdW-DF2's lattice (a = 5.156, b = 3.364, c = 5.600 Å), and is 6.7 Å thick, with its lowest 40% of atoms held and Ni and Si outermost. In rev-vdW-DF2 its surface energy is 16% above that of the lowest face that was tried, (111), at chemical potentials midway between those of the film's equilibria with its two neighbouring solids. In rev-vdW-DF2's tests of this slab with Cl, CO and an adatom, a finer k-mesh than the energies' moved an energy of adsorption by up to 0.01 eV (0.9%), a wider cell (where the site was the same) by 0.05 eV (3.9%), and more held layers by 0.03 eV (2.3%), where the percentages are of those energies' mean size. Large adsorbates in the wide cell also shift the top atoms sideways, by up to 0.5 Å, which those tests don't cover. ", "method": "Plane-wave PAW DFT in our DFT code. rev-vdW-DF2 made the structures and vibrations, from starts that learned potentials proposed, and r²SCAN+rVV10, optB88-vdW and RPBE are single points on those structures. optB88-vdW is close kin to rev-vdW-DF2, so their agreement shows little, and RPBE has no dispersion, so it binds large fragments too weakly. A star marks what is adsorbed. Each fragment is alone in its cell on a clean face, where a film that grows is crowded and rough. Energies are electronic, with no zero-point energy unless they say so. The slab is Ni40Si40, with its lowest 32 atoms held, in a cell of 1.16 nm² by 22.5 Å, with a dipole correction. Its k-mesh is 2×2 shifted for structures and 3×3 shifted for energies, which are extrapolated from a Gaussian smearing of 0.2 eV. Each energy had a search for lower electronic states. rev-vdW-DF2's also tested for a magnet, and the other methods have spin only where it found one. Wavenumbers are with the slab held still, so by the reduced mass the stretch of a bond to one of its atoms is too low, by up to about half where that atom is much the lighter. Reactants and products are each at their lowest found, and apart, from runs that aren't among those timed here. Atoms count as bonded within 1.22 times the sum of their covalent radii plus 0.1 Å, and hollows of different stacking aren't told apart.", "search": "The learned potential PET-MAD began 18 scans and 40 guesses with the bonds half made, and refined the lowest, which it also tried at 24 other places. Another learned potential climbed from 32 copies of the lowest tops. DFT tried 4 of the lowest paths, and a lower one may exist. Moves between sites and conformers are taken to be faster than the step. One calculator jumped between all these structures, which is the likely cause of any warning on its trajectory's energy.", "known_errors": ["Against 15 barriers of small molecules on Ru, Rh, Ir and NiAl, derived from measurements (three are those of functionals that match molecular beams, one of them RPBE), the mean absolute error was 0.41 eV (46% of the mean size) in rev-vdW-DF2, 0.50 (55%) in r²SCAN+rVV10, 0.35 (39%) in optB88-vdW and 0.16 (18%) in RPBE. On average rev-vdW-DF2 put the 7 from the gas 0.56 eV (77%) too low, the 5 splittings on the surface 0.29 eV (31%) too low and the 3 recombinations 0.28 eV (22%) too high. In rev-vdW-DF2, 29 differences between them of over 0.2 eV (0.87 on average) were 58% off, and 86% had the right sign. So rev-vdW-DF2 missed our pass mark (0.2 eV and 25%, with differences under 50% off and 85% right in sign). RPBE met it. Trends between faces are barely tested. No measured case had a halogen, a precursor or a large ligand, or was on Mo or a silicide.", "In all 26 whole reactions that were checked against tabulated enthalpies (of metal halides, carbonyls and RuO₄), all four methods put the way from the gaseous precursor to the film too far uphill, by a mean 1.6 to 1.9 eV a molecule (47% to 57% of the mean size). Their spread doesn't show this error, and how it's shared among the steps is unknown.", "A random 162 steps were searched again on PET-MAD alone, about three times as hard and from another seed. In rev-vdW-DF2 its top was over 0.1 eV lower (about 14% of a typical barrier) in 24, and that much higher in 11. Only 10 of the lower ones were converged saddles that lead to the products, and those were at most 0.5 eV lower.", "As a test of the program alone, VASP made r²SCAN+rVV10 single points on the same structures for 1099 steps of smaller fragments without spin. Its barriers differed from our DFT code's by a mean 0.004 eV (0.6% of their mean size), and by at most 0.03."], "outcome": "The top is a saddle that was converged on DFT's forces, with a negative curvature along its mode. DFT relaxations from its two sides gave the structures before and after it. Those could stop at 0.05 eV/Å, so either may be a shelf and no true minimum.", "top_above_the_reactants_eV": {"rev-vdW-DF2": 0.04, "r²SCAN+rVV10": 0.01, "optB88-vdW": 0.04, "RPBE": 0.02, "range": "0.03 eV, of values near zero (0.03 eV without RPBE)"}, "reaction_energy_eV": {"rev-vdW-DF2": -0.26, "r²SCAN+rVV10": -0.32, "optB88-vdW": -0.27, "RPBE": -0.29, "range": "0.06 eV, 21% of their mean size (0.06 eV without RPBE)", "signs": "agree"}, "rates": {"about": "By transition-state theory, at kT/h over the highest in free energy of the top and the two sides, with no tunnelling, diffusion or count of equivalent paths. Where two fragments meet, a constant is per site, and is to be multiplied by both coverages. The adsorbate's atoms vibrate harmonically on a rigid slab, with imaginary modes and those under 50 cm⁻¹ raised to that, which understates the entropy of what is loosely bound.", "°C": [200, 300, 400], "forward": {"rev-vdW-DF2_zero_point_change_to_the_top_eV": -0.01, "rev-vdW-DF2_prefactor_over_the_top_at_300_°C_per_s": "3.3e+12", "log10_rate_constant_per_s": {"rev-vdW-DF2": [12.2, 12.3, 12.3], "r²SCAN+rVV10": [12.5, 12.5, 12.5], "optB88-vdW": [12.2, 12.3, 12.3], "RPBE": [12.4, 12.4, 12.5], "range": [0.3, 0.2, 0.2], "range_without_RPBE": [0.3, 0.2, 0.2]}}, "backward": {"rev-vdW-DF2_zero_point_change_to_the_top_eV": -0.01, "rev-vdW-DF2_prefactor_over_the_top_at_300_°C_per_s": "1.4e+12", "log10_rate_constant_per_s": {"rev-vdW-DF2": [9.1, 9.6, 10.0], "r²SCAN+rVV10": [8.8, 9.4, 9.8], "optB88-vdW": [9.0, 9.6, 10.0], "RPBE": [9.0, 9.6, 10.0], "range": [0.3, 0.2, 0.2], "range_without_RPBE": [0.3, 0.2, 0.2]}}}, "in_rev-vdW-DF2": {"apart": {"Ni(CO)2*": "Ni to 2 Ni and 3 Si; C to 1 Ni", "Ni(CO)*": "Ni to 4 Ni and 3 Si", "CO*": "C to 1 Ni"}, "along_the_path": {"before": {"eV_against_the_top_on_the_structures_mesh": -0.04, "parting_Ni1–C4_Å": 2.02, "bonded": "Ni to 2 Ni and 3 Si; C to 1 Ni"}, "top": {"eV_against_the_top_on_the_structures_mesh": 0.0, "parting_Ni1–C4_Å": 2.4, "bonded": "Ni to 3 Ni and 3 Si; C to 1 Ni"}, "after": {"eV_against_the_top_on_the_structures_mesh": -0.05, "parting_Ni1–C4_Å": 3.1, "bonded": "Ni to 4 Ni and 3 Si; C to 1 Ni"}}, "at_the_top": {"bonds_to_the_slab_Å": {"Ni1–Si(s)": [2.24, 2.26, 2.6], "Ni1–Ni(s)": [2.46, 2.72, 2.75], "C4–Ni(s)": [1.8]}, "own_bonds_Å": {"Ni1–C2": 1.77, "C2–O3": 1.15, "C4–O5": 1.16}, "bader_charge_e": -0.39, "bader_charges_e": {"Ni1": -0.01, "C2": 0.94, "O3": -1.09, "C4": 0.86, "O5": -1.1}, "work_function_eV": {"clean": 5.01, "with_it": 5.18}, "d_band_centre_of_the_bonded_atoms_when_clean_eV": -1.94, "largest_move_of_a_slab_atom_Å": 0.26, "wavenumbers_cm-1": "50i 53 60 83 116 158 185 292 390 392 399 425 492 1954 2030", "structure_Å": "Ni1 0.00 0.00 0.78; C2 -0.67 0.40 2.37; O3 -1.09 0.70 3.39; C4 1.51 -1.48 1.92; O5 1.62 -1.56 3.07; Si(s) 1.08 -0.06 -1.58; Ni(s) -1.12 0.92 -1.56; Si(s) 0.27 2.07 -0.03; Si(s) -1.99 -0.70 -0.02; Ni(s) 1.72 -1.64 0.14; Ni(s) 2.37 1.02 -0.10"}}, "run_times": ["a search for a fragment's poses with the learned potential PET-MAD (85 atoms): 1,021 s on 16 vCPUs (Intel Xeon).", "a search for a step's saddles with the learned potential PET-MAD (85 atoms): 1,122 s on 16 vCPUs (AMD EPYC).", "rev-vdW-DF2 search for a saddle and its ends in our DFT code, with the learned potential PET-MAD choosing the steps, 2 runs (85 atoms): 420 to 897 s each on 16 vCPUs (AMD EPYC, Intel Xeon).", "rev-vdW-DF2 relaxation of a slab in our DFT code (80 atoms): 40 s on 16 vCPUs (Intel Xeon).", "rev-vdW-DF2 single point on a slab in our DFT code, with a search for lower electronic states, 3 runs (80 to 85 atoms): 25 to 356 s each on 16 vCPUs (AMD EPYC, Intel Xeon).", "r²SCAN+rVV10 single point on a slab in our DFT code, with a search for lower electronic states, 2 runs (80 to 85 atoms): 116 to 243 s each on 16 vCPUs (AMD EPYC, Intel Xeon).", "optB88-vdW single point on a slab in our DFT code, with a search for lower electronic states, 2 runs (80 to 85 atoms): 42 to 48 s each on 16 vCPUs (AMD EPYC, Intel Xeon).", "RPBE single point on a slab in our DFT code, with a search for lower electronic states, 2 runs (80 to 85 atoms): 28 to 40 s each on 16 vCPUs (AMD EPYC).", "searches for saddles and their ends with a learned potential, and not DFT (85 atoms): 57 s on one shared H100.", "rev-vdW-DF2 force constants of an adsorbate by finite differences in our DFT code (85 atoms): 437 s on 16 vCPUs (AMD EPYC)."]}